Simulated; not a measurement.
{"formula": "HfZrMoZn", "space_group": "P4mm", "property": "relaxed structure and formation energy", "method": {"name": "r²SCAN", "program": "dft", "known_error": "On alloys and other crystals with few anions or none in our tests, it missed measured formation enthalpies by 0.05 eV per atom and volumes by 1.5% on average. Its competing phases and elements may have used any of our builds. Put on one zero, their energies agreed within 0.13 meV per atom in nine of ten, but about one magnetic run in fifty ended in another state."}, "notes": ["A learned potential took the relaxation's first steps, and DFT finished it. No distortion of lower symmetry was looked for, except any that an order of spins or orbitals brings, so the crystal may be unstable against one.", "The values with spin–orbit coupling rest on a further run, with no atom moved. All the others leave it out.", "The hull is built from a list of measured and predicted phases of these elements, in the same method. Most of those were relaxed by a learned potential and then loosely by DFT, which in a few left the potential's cell as it was.", "In our tests the cohesive energies of 22 transition metals missed by 0.4 eV per atom on average, and a compound carries its elements' errors in proportion.", "The states at the Fermi level are averaged over about 0.1 eV.", "Our list of phases has no other structure of this formula, so none was compared."], "structure": {"cell": {"a": 3.39, "c": 6.408}, "sites": [["Hf", "1a", 0, 0, 0], ["Zr", "1a", 0, 0, 0.4816], ["Mo", "1b", 0.5, 0.5, 0.2384], ["Zn", "1b", 0.5, 0.5, 0.7461]], "relaxed_in": "r²SCAN", "before_relaxation": {"source": "a calculated one from the Alexandria database", "space_group": "P4mm", "cell": {"a": 3.412, "c": 6.43}, "sites": [["Hf", "1a", 0, 0, 0], ["Zr", "1a", 0, 0, 0.4789], ["Mo", "1b", 0.5, 0.5, 0.2361], ["Zn", "1b", 0.5, 0.5, 0.7438]]}}, "values": {"formation_energy_eV_per_atom": -0.188, "energy_above_hull_meV_per_atom": 36, "cohesive_energy_eV_per_atom": 4.98, "band_gap_eV": 0.0, "states_at_fermi_level_per_eV_per_atom": 0.86, "unenhanced_sommerfeld_coefficient_mJ_per_K2_per_mol_of_atoms": 2.03, "density_g_per_cm3": 9.72, "volume_Å3_per_atom": 18.41, "magnetic_order": "none", "formation_energy_with_spin_orbit_eV_per_atom": -0.189, "band_gap_with_spin_orbit_eV": 0.0, "states_at_fermi_level_with_spin_orbit_per_eV_per_atom": 0.86, "dimensions_of_bonding": 3, "is_polar": true, "nearest_neighbours_Å": {"Hf–Mo": 2.84, "Zr–Mo": 2.86, "Hf–Zn": 2.9}, "neighbours": {"Hf": "4 Mo at 2.84 Å, 4 Zn at 2.90 Å, 2 Zr at 3.09 and 3.32 Å and 4 Hf at 3.39 Å", "Zr": "4 Mo at 2.86 Å, 4 Zn at 2.94 Å, 2 Hf at 3.09 and 3.32 Å and 4 Zr at 3.39 Å", "Mo": "4 Hf at 2.84 Å, 4 Zr at 2.86 Å and 2 Zn at 3.15 and 3.25 Å", "Zn": "4 Hf at 2.90 Å, 4 Zr at 2.94 Å and 2 Mo at 3.15 and 3.25 Å"}, "shortest_distances_of_other_pairs_Å": {"Mo–Mo": 3.39, "Zn–Zn": 3.39}, "lowest_mixture_of_other_formulas": [{"formula": "ZrZn", "space_group": "Pm-3m", "share_of_atoms": 0.4, "formation_energy_eV_per_atom": -0.322, "structure_is_from": "the Materials Project"}, {"formula": "HfMo2", "space_group": "Fd-3m", "share_of_atoms": 0.375, "formation_energy_eV_per_atom": -0.166, "structure_is_from": "the Materials Project"}, {"formula": "Hf2Zn", "space_group": "I4/mmm", "share_of_atoms": 0.15, "formation_energy_eV_per_atom": -0.202, "structure_is_from": "the Materials Project"}, {"formula": "HfZr2", "space_group": "P6/mmm", "share_of_atoms": 0.075, "formation_energy_eV_per_atom": -0.03, "structure_is_from": "OQMD"}], "energy_above_that_mixture_meV_per_atom": 36}, "notes_on_the_results": {"notes": ["The formation energy is relative to hcp Hf, ω-Zr (lower in r²SCAN than its usual form), bcc Mo and hcp Zn.", "No lower state came from starting with parallel or opposed spins. The first, coarse run had moments, which died in the relaxation."]}, "run_times": {"relaxation_and_ground_state": ["The learned potential PET-MAD, first guess at the structure, which DFT may not use (4 atoms): 10 s on 4 vCPUs (AMD EPYC).", "r²SCAN single point, 16 runs: from 8 s (4 atoms, 432 k-points, light settings) to 27 s (8 atoms, 256 k-points, spin-polarised, light settings) on 4 vCPUs (AMD EPYC), summing to 3.6 min.", "r²SCAN relaxation, 2 runs (4 atoms, 486 k-points, spin-polarised, 6 steps): 23 to 25 s each on 4 vCPUs (AMD EPYC).", "r²SCAN relaxation (4 atoms, 2,744 k-points, 6 steps): 14 s on 16 vCPUs (AMD EPYC).", "r²SCAN single point with band energies (4 atoms, 576 k-points, bands at 269 k-points): 19 s on 4 vCPUs (AMD EPYC).", "r²SCAN single point with density of states (4 atoms, 2,000 k-points): 23 s on 4 vCPUs (AMD EPYC).", "r²SCAN+SOC single point with density of states (4 atoms, 2,000 k-points): 18 s on 16 vCPUs (AMD EPYC).", "Together these used 30 vCPU-minutes."]}}